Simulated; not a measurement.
{"formula": "Y2CdS4", "space_group": "Fd-3m", "property": "surface energy and band edges", "of": {"face": "(1 0 0)", "terminations": ["half a plane of Cd, with Y2S4 at 1.40 Å beneath it as cut", "half a plane of Cd, with Y2S4 at 1.40 Å beneath it as cut"]}, "method": {"name": "r²SCAN+rVV10 on a slab, with HSE06 for the band edges that are marked so", "program": "dft", "known_error": "In our tests on ten faces, ionisation energies were on average 0.4 eV off in HSE06 and 0.8 in r²SCAN, and up to 1.1 and 1.7 too low (MgO), and seven faces' affinities 0.3 and 0.4 eV off on average, and up to 0.9 and 1.2; the surface energy is untested."}, "notes": ["The band edges are the crystal's own, and leave out the face's states in the gap, which either side may hold.", "The cut leaves half of one plane on each side, and a face that ends in a whole plane can have very different values.", "The cut breaks 6.4 Y–S (2.73 Å) and 3.2 Cd–S (2.55 Å) bonds per nm², for the two new faces together.", "The slab's two sides end in the same planes, but their atoms may lie differently, so its energy and stress are their means, and any pair of numbers has one for each.", "The slab is bare and stoichiometric. A learned potential (PET-OMat) chose its cut and starting positions, from which r²SCAN+rVV10 relaxed it, with its middle held. A reconstruction may have been missed.", "The remaining notes are on the crystal's structure and ground state.", "The gap in r²SCAN+rVV10 is typically 20 to 30% too narrow, by our tests."], "caution": "Some of these results are doubtful; see the notes after them.", "values": {"mean_surface_energy_J_per_m2": 0.76, "ionisation_energy_eV": [5.84, 6.07], "electron_affinity_eV": [4.3, 4.53], "ionisation_energy_hse06_eV": [6.17, 6.4], "electron_affinity_hse06_eV": [4.07, 4.3], "filled_surface_states_above_valence_top_eV": 0.15, "mean_tensile_surface_stress_averaged_over_directions_N_per_m": 0.6, "outer_atoms_move_out_from_slab_middle_A": [{"Cd": -1.72}, {"Cd": -1.44}]}, "structure": {"origin_choice": 2, "cell": {"a": 11.206}, "sites": [["Y", "16c", 0, 0, 0], ["Cd", "8b", 0.375, 0.375, 0.375], ["S", "32e", 0.2434, 0.2434, 0.2434]], "relaxed_in": "r²SCAN+rVV10", "starting_structure": "a calculated one from the Materials Project", "slab": {"atoms": 84, "thickness_A": 16.8, "surface_cell": {"a": 7.92, "b": 15.85, "gamma": 90.0}}}, "ground_state": {"method": "r²SCAN+rVV10", "program": "dft", "energy_above_hull_meV_per_atom": 6, "magnetic_order": "none"}, "notes_on_the_results": {"notes": ["Relaxing forms new Cd–S bonds of 2.57 Å in place of severed ones.", "It moves Cd atoms by up to 2.7 Å, so the values are of a face that has rearranged, and may no longer end as it was cut.", "The surface stress isn't converged with thickness: a thinner slab gives 0.0 N/m.", "The remaining notes are on the crystal's structure and ground state.", "Learned potentials relaxed some other structures of this formula and put them higher, and DFT didn't calculate them, so one may still be lower."]}, "run_times": {"this_property": ["The learned potential PET-OMat, first guess at the structure, which DFT may not use (14 atoms): 9 s on 4 vCPUs (AMD EPYC).", "The learned potential PET-OMat, screening and relaxations of candidate slabs, 3 runs (at most 128 atoms): from 1.9 min (1 face) to 5.0 min (8 faces) on 16 vCPUs (AMD EPYC), summing to 9.2 min.", "r²SCAN+rVV10 single point, 3 runs (84 atoms, cell with vacuum): from 5 s (6 k-points) to 8 s (28 k-points) on one H100 GPU, summing to 19 s.", "r²SCAN+rVV10 single point, 6 runs: from 15 s (14 atoms, 42 k-points) to 6.0 min (28 atoms, 336 k-points) on 4 vCPUs, summing to 12 min.", "r²SCAN+rVV10 single point, 11 runs: from 16 s (56 atoms, 2 k-points, cell with vacuum) to 2.7 min (70 atoms, 35 k-points, cell with vacuum) on 16 vCPUs (AMD EPYC), summing to 8.7 min.", "r²SCAN+rVV10 relaxation in a fixed cell, 5 runs (6 k-points, cell with vacuum): from 33 s (42 atoms, 7 steps) to 99 s (56 atoms, 7 steps) on 16 vCPUs, summing to 5.2 min.", "r²SCAN+rVV10 relaxation in a fixed cell (84 atoms, 6 k-points, cell with vacuum, 13 steps): 11 s on one H100 GPU.", "r²SCAN+rVV10 single point with band energies, 3 runs (6 k-points, bands at 14 k-points, cell with vacuum): from 99 s (70 atoms) to 3.0 min (84 atoms) on 16 vCPUs (AMD EPYC), summing to 6.3 min.", "r²SCAN+rVV10 single point with band energies (14 atoms, 3×3×3 k-mesh, bands at 1 k-point): 7 s on 4 vCPUs (AMD EPYC 7R13).", "HSE06 single point, 4 runs: from 13 s (14 atoms, 3×3×3 k-mesh) to 1.7 min (56 atoms, 2 k-points, cell with vacuum) on 16 vCPUs, summing to 4.6 min.", "Together these used 9.9 vCPU-hours and 30 s of an H100.", "These runs were for 5 cuts of its faces together."]}}